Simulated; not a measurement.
{"formula": "SrAu2Te2", "space_group": "I4_1/amd", "property": "Mössbauer parameters", "of": {"nucleus": "197Au"}, "method": {"name": "r²SCAN+rVV10", "program": "dft", "known_error": "Those of linear gold(I) were 11 to 38% too small, and those of square-planar gold(III) up to 1.9 mm/s off, most of all where the measured one is near zero."}, "notes": ["Spin–orbit coupling is left out, which can move the gradients at and beside Au and Te. In our tests it moved some heavy elements' by next to nothing, and Bi's in Bi₂Se₃ by over half.", "The remaining notes are on the crystal's structure and ground state.", "The gap in r²SCAN+rVV10 is typically 20 to 30% too narrow, by our tests.", "With spin–orbit coupling a gap in r²SCAN+rVV10 is usually too narrow, so it needn't be nearer the real one than the gap without."], "values": {"sites": {"Au": {"isomer_shift_mm_per_s": null, "quadrupole_splitting_mm_per_s": -4.43, "Vzz_1e21_V_per_m2": -41.5, "asymmetry": 0.19, "Vzz_axis": "towards a neighbouring Te"}}}, "structure": {"origin_choice": 2, "cell": {"a": 6.636, "c": 14.209}, "sites": [["Sr", "4a", 0, 0.75, 0.125], ["Au", "8d", 0, 0, 0.5], ["Te", "8e", 0, 0.25, 0.1102]], "relaxed_in": "r²SCAN+rVV10", "starting_structure": "a guess, made by putting other elements into a structure that a learned potential had relaxed, and scaling its cell"}, "ground_state": {"method": "r²SCAN+rVV10", "program": "dft", "energy_above_hull_meV_per_atom": 125, "magnetic_order": "none"}, "notes_on_the_results": {"notes": ["The parameters are for atoms at rest. Velocities are for the γ ray of 77.3 keV. The splitting has the sign of eQVzz, for the ground level's tabulated quadrupole moment Q of +547 mb (Stone, IAEA, INDC(NDS)-0833, 2021).", "At Au the isomer shift comes out as +1.85 mm/s.", "By Löwdin's projections in the DFT code, Au's d orbitals hold 9.78 electrons, and dxy + dx²−y² − (dxz + dyz)/2 − dz² is +0.15, with z along the axis of Vzz. These counts move charge from anions to cations, so they compare only between sites with like neighbours, and to about 0.03 electron. A positive imbalance makes Vzz more positive, but uneven p orbitals, which aren't counted, often outweigh it.", "The isomer shift is against a source in Pt, from the density at the nucleus by a straight line that is fitted to the measured shifts of 12 sites. It misses those by nearly a fifth of their range, so the shift isn't given as a value."]}, "run_times": {"this_property": ["r²SCAN+rVV10 single point with electric field gradients (10 atoms, 147 k-points): 24 s on 4 vCPUs (Intel Xeon).", "r²SCAN+rVV10 single point (10 atoms, 147 k-points): 26 s on 4 vCPUs (AMD EPYC).", "Together these used 3.3 vCPU-minutes."]}}